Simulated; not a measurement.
{"formula": "Sr2NiTeO6", "space_group": "I4/m", "property": "lattice thermal conductivity", "of": {"temperature_K": 600}, "method": {"name": "the phonons' Boltzmann equation by relaxation times, with three-phonon and isotope scattering but none by spins, and wave-like tunnelling between branches, on forces from r²SCAN+U", "program": "The DFT code and phono3py 4.13, with our own scripts for the force constants", "known_error": "In our tests near 300 K, some in PBEsol, crystals that were too anharmonic for this method or had imaginary modes came out at 0.3 to 4 times the measured value."}, "notes": ["The crystal is taken as perfectly ordered, and any mixing of its elements on one kind of site, as in a solid solution, would usually lower the conductivity, and greatly if their masses differ widely.", "The forces are those of the antiferromagnetic state that was calculated, at 0 K. Heat that the spins carry is left out, and so is their scattering of phonons. That scattering would lower the lattice's part, above all where the spins are disordered. In our test at 300 K, MnF₂, MnO and MnTe, and NiO and Fe₂O₃ with a U, came out at 0.7 to 1.4 times their measured conductivities, but Cr₂O₃ at 3.4 times.", "An element's sites are numbered in the order in which the structure lists them.", "Wavevectors q are in the reciprocal axes of the conventional cell.", "The values leave out spin–orbit coupling.", "The remaining notes are on the crystal's structure and ground state.", "In our tests on oxides of divalent Mn or Ni, the gap in r²SCAN with a U was mostly too narrow, by up to 1.8 eV.", "r²SCAN+U can choose the wrong magnetic order, or give one to a crystal that really has none."], "caution": "Some of these results are doubtful; see the notes after them.", "values": {"conductivity_W_per_m_K": null}, "structure": {"cell": {"a": 5.559, "c": 8.035}, "sites": [["Sr", "4d", 0, 0.5, 0.25], ["Ni", "2a", 0, 0, 0], ["Te", "2b", 0, 0, 0.5], ["O", "4e", 0, 0, 0.2603], ["O", "8h", 0.2179, 0.3005, 0]], "relaxed_in": "r²SCAN+U (U = 2.4 eV on Ni)", "starting_structure": "a calculated one from the Materials Project"}, "ground_state": {"method": "r²SCAN+U", "program": "dft", "energy_above_hull_meV_per_atom": 0, "magnetic_order": "antiferromagnetic"}, "notes_on_the_results": {"notes": ["The conductivity isn't settled, since the fitted force constants give imaginary phonons, among them a long sound wave of 11i cm⁻¹ at q = (1/9, 1/9, 0) (in the Brillouin zone of I4/m), with 57% of its kinetic energy on O (29% on O1 and 28% on O2), 26% on Sr and 11% on Te, so the crystal may be unstable at 0 K in this method, though the error from the fit or the k-points can be as large in a soft mode.", "With the imaginary modes simply left out, phono3py gives 1.1 W/(m K) at 600 K, as a mean over directions, with principal values from 0.98 to 1.2. That is by relaxation times and tunnelling, and without four-phonon scattering. It may be far off, and counts as no value. In our test in DFT, five real crystals with modes of up to 110i cm⁻¹ came out at 0.3 to 1.9 times their measured conductivities.", "A separate calculation of its harmonic spectrum, by frozen waves, found no imaginary mode at its own wavevectors."]}, "run_times": {"this_property": ["Drawing of randomly displaced supercells: 3 s on 4 vCPUs (AMD EPYC).", "r²SCAN+U single point, 68 runs (spin-polarised): from 14 s (60 atoms, 6 k-points) to 57 s (100 atoms, 2×2×2 k-mesh) on 16 vCPUs (AMD EPYC), summing to 33 min.", "PBEsol+U single point, 2 runs (20 atoms, spin-polarised): 12 s (36 k-points) and 36 s (150 k-points) on 4 vCPUs (AMD EPYC).", "PBEsol+U relaxation (20 atoms, 36 k-points, spin-polarised, 5 steps): 10 s on 16 vCPUs (AMD EPYC).", "PBEsol+U single point with band energies (20 atoms, 150 k-points, bands at 54 k-points, spin-polarised): 14 s on 16 vCPUs (AMD EPYC).", "PBEsol+U single point with band energies (20 atoms, 150 k-points, bands at 3 k-points, spin-polarised): 34 s on 4 vCPUs (AMD EPYC).", "PBEsol+U DFPT permittivity and Born charges with their ground state (20 atoms, 64 k-points, further k-points of its own for the field's response, spin-polarised): 89 s on 16 vCPUs (AMD EPYC).", "phono3py, harmonic phonons, after a fit of force constants to given forces (10 atoms, 810 q-points): 34 s on 16 vCPUs (AMD EPYC).", "phono3py, phonon Boltzmann transport by relaxation times with three-phonon scattering, after a fit of force constants to given forces (10 atoms, 810 q-points): 2.2 min on 16 vCPUs (AMD EPYC).", "Together these used 10 vCPU-hours."]}}